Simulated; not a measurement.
{"formula": "FePtSe4", "space_group": "C2/m", "property": "Bader charges", "method": {"name": "r²SCAN+rVV10, with Bader's analysis of the density", "program": "our DFT code", "known_error": "In our tests on over 100 crystals, our DFT code's and VASP's mean charges of an element differed by 0.01 e in the median, and by about 0.3 e at most, in perchlorates, where our DFT code's match a calculation with all the electrons."}, "notes": ["Sites are numbered by element in the order of the structure's list, and are given only where an element's atoms differ by 0.05 e or more.", "A Bader charge is not an oxidation state: in a salt it's usually smaller, and in an alloy it also counts how the atoms share the space.", "Our own script averages the atoms' charges, and gives any maximum of the density on a bond between two like atoms of a non-metal or metalloid to those atoms.", "Electrons between the atoms, as in an electride, count as an atom's unless the density has a maximum there.", "The values leave out spin–orbit coupling.", "The remaining notes are on the crystal's structure and ground state.", "Without a U, r²SCAN+rVV10 can turn an insulating sulfide or selenide with moments into a metal, as r²SCAN did GaV₄S₈ in our tests, though most such metals had no gap in HSE06 either.", "r²SCAN+rVV10 can give a metal moments that are too large, or that the real one lacks, and can choose the wrong order."], "caution": "The crystal's structure or ground state is in some doubt; see the notes after the results.", "structure": {"cell": {"a": 12.33, "b": 3.633, "c": 6.314, "beta": 121.08}, "sites": [["Fe", "2a", 0, 0, 0], ["Pt", "2d", 0, 0.5, 0.5], ["Se", "4i", 0.1242, 0, 0.7999], ["Se", "4i", 0.3779, 0, 0.7188]], "relaxed_in": "r²SCAN+rVV10", "starting_structure": "a calculated one from the Alexandria database"}, "values": {"mean_charges_e": {"Fe": 0.85, "Pt": 0.16, "Se": -0.25}, "charges_of_unlike_sites_e": {"Se1": -0.2, "Se2": -0.31}, "mean_basin_volumes_Å3": {"Fe": 10.5, "Pt": 17.6, "Se": 23.3}}, "ground_state": {"method": "r²SCAN+rVV10", "program": "our DFT code", "energy_above_hull_meV_per_atom": 68, "magnetic_order": "antiferromagnetic"}, "notes_on_the_results": {"notes": ["The remaining notes are on the crystal's structure and ground state.", "Against the structure on which the magnetic orders were first compared, the lowest one's relaxation strains the crystal by up to 1.6%."]}, "run_times": {"this_property": ["Our DFT code, r²SCAN+rVV10 single point with Bader charges (12 atoms, 384 k-points, spin-polarised): 27 min on 16 vCPUs (AMD EPYC)."]}}